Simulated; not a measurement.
{"material": "amorphous Si₄O₅N₂", "defect": "B in place of Si", "method": "These results are calculated by density functional theory, in the hybrid HSE06 unless a key names another functional. The film is modelled by 6 periodic cells, with no surface, which were chosen from 32 for a low energy, a wide gap and few dangling bonds. First learned NEP potentials quenched them from the melt at about 4 K/ps and a chosen density, with springs against gas molecules, and the learned PET-MAD-S 1.6 annealed those. r²SCAN then aged each by keeping whichever of over 100 local disturbances lowered it, and r²SCAN+rVV10 relaxed it to zero stress. Plain r²SCAN then relaxed its atoms once more. Each site is a random Si atom of a cell. The film only relaxes about the defect, and isn't melted or annealed with it, so an impurity that was there during growth may be bonded otherwise. Our plane-wave PAW DFT code relaxed each charge at fixed volume and spin, first in r²SCAN (500 eV) from distorted starts and from the neighbouring charges' structures, and then in HSE06 (450 eV) from the best of those, at the k-point (¼, ¼, ¼), with Γ too for the band edges. Spin–orbit coupling and zero-point motion are left out. Charged cells have Kumagai and Oba's correction, and vertical levels that of Gake et al., both in our own code, with the film's dielectric constants from perturbation theory in r²SCAN, at Γ in one to three of its cells.", "known_error": "In our tests, mostly on vacancies, H and main-group guests in oxides and nitrides, a site's thermodynamic level in HSE06 moved by 0.05 eV in VASP at the same structures (root mean square), by 0.2 in a cell four times as large, and by 0.2 with 60% more starts, which moved a mean of six sites by 0.1. Most hardly moved, and a few by 1 eV or more. Those starts moved HSE06's vertical levels by 0.4 eV, and formation energies in both HSE06 and r²SCAN by 0.2, apart from two sites in Si₃N₄. Where we compared them, HSE06's gaps of such cells lay from about 1.5 eV under measured ones (SiO₂ and AlN) to about 1 over (Nb₂O₅), so whether a level near an edge is in a real film's gap isn't settled.", "check_against_measurements": "We found no measured level of an identified defect in an amorphous nitride. In HSE06, eleven vertical levels in amorphous oxides were 0.9 eV from measured absorption, photoemission and detrapping energies (root mean square), which misses our bar of 0.6, though an absorption also has the attraction that these leave out. The error in a change was 1.2 eV, against 2.1 for predicting none. HSE06's thermodynamic levels in two silicate glasses failed against redox potentials in melts: under 80% of pairs were in order, and changes were worse than predicting none. A melt compensates each charge and these cells don't, and the errors follow the defect's charge, by about 1 eV for each unit.", "warnings": ["Some of these results are doubtful; see the notes after them."], "definitions": "A level is the Fermi level at which two relaxed charges are equal in energy, whatever barrier lies between them. A vertical level keeps the atoms of its first charge, and has no attraction between electron and hole. Each method's edges are its own highest filled and lowest empty levels of the same cell with nothing added. They can be tail states, and they and the film's own traps can lie on the miscoordinated atoms that a fast quench leaves. U is the level at which a charge gains an electron less that at which it loses one. It is given only at sites where every carrier is on or beside the defect, and the spin on the B changes in both steps with no bond between anions made or broken, so its mean needn't be the difference of the mean levels. A carrier counts as spread if under about half of it lies in a sphere of 15 atoms' volume. So small a cell can't hold a shallow, hydrogen-like state. A state with no unpaired electron is spin-restricted. Each method has its own state of each charge, which is the lowest that it found, except that one with a spread carrier has to be 0.7 eV lower to count, and one with a carrier trapped elsewhere 0.5 eV. Charges that weren't tried can be lower, as the film itself can trap further carriers. A bond is any contact within 0.45 Å of the covalent radii's sum that no third atom bridges at over 80°. Formation energies have the Fermi level at the method's own valence edge, and exchange atoms with α-rhombohedral B and Si. They leave out what the glass itself gained, where undoing the defect shows a gain. If the B held all the change, its formal valence would be the charge plus 4. An atom's spin or share is that in its Voronoi cell.", "charges_tried": ["0", "−1"], "site": "4 of 6", "place_angstrom": [-0.7, 3.27, 1.98], "bonds_of_the_Si_that_was_there_in_r2scan": "O at 1.64, O at 1.66, N at 1.76, N at 1.76 Å", "the_host_cells_atoms_by_number_of_bonds_in_r2scan": {"N": {"3": 20}, "O": {"2": 50}, "Si": {"4": 40}}, "structure_before_relaxing_made_from_the_r2scan_host": {"lattice_angstrom": [[11.634, 0.081, 0.13], [0.072, 10.887, 0.218], [0.131, 0.229, 11.407]], "positions_angstrom": {"N1": [5.5, 7.4, 11.11], "N2": [5.78, 10.94, 4.86], "N3": [0.69, 7.97, 0.64], "N4": [2.12, 9.98, 9.23], "N5": [9.8, 7.62, 12.07], "N6": [10.91, 5.09, 2.33], "N7": [3.94, 0.5, 9.6], "N8": [4.57, 8.75, 9.26], "N9": [9.28, 4.69, 0.34], "N10": [4.95, 4.87, 10.03], "N11": [6.13, 4.45, 7.3], "N12": [11.59, 7.49, 3.46], "N13": [0.51, 0.34, 4.69], "N14": [11.84, 6.14, 11.01], "N15": [1.89, 5.86, 1.93], "N16": [-0.2, 3.01, 0.3], "N17": [7.74, 4.02, 9.64], "N18": [2.92, 6.78, 10.64], "N19": [6.68, 0.52, 10.71], "N20": [10.61, 3.16, 5.19], "O21": [3.92, 6.02, 3.93], "O22": [7.98, 4.08, 4.97], "O23": [8.92, 4.46, 7.3], "O24": [6.73, 4.95, 0.52], "O25": [9.63, 2.28, 8.35], "O26": [8.79, 9.92, 0.2], "O27": [10.57, 6.12, 5.68], "O28": [1.85, 9.17, 4.85], "O29": [2.54, 2.8, 7.56], "O30": [9.46, 2.97, 2.76], "O31": [3.2, 11.35, 3.69], "O32": [6.92, 0.56, 2.13], "O33": [2.06, 4.56, 9.42], "O34": [8.93, 7.74, 4.4], "O35": [6.54, 7.03, 8.44], "O36": [5.43, 2.13, 3.46], "O37": [8.08, 1.61, 4.38], "O38": [3.67, 5.8, 7.96], "O39": [4.35, 5.2, 1.32], "O40": [0.36, 2.37, 2.86], "O41": [11.3, 8.68, 9.73], "O42": [5.16, 6.63, 6.15], "O43": [5.59, 2.44, 9.02], "O44": [0.9, 9.08, 7.18], "O45": [1.57, 0.88, 11.17], "O46": [10.46, 4.46, 9.43], "O47": [3.73, 4.32, 5.83], "O48": [0.88, 5.04, 4.41], "O49": [5.04, 1.81, 0.3], "O50": [1.63, 2.74, 5.1], "O51": [3.3, 9.46, 11.58], "O52": [7.85, 8.63, 2.26], "O53": [4.09, 7.69, 2.33], "O54": [0.49, 4.34, 7.08], "O55": [3.92, 1.74, 5.64], "O56": [10.64, 1.11, 10.55], "O57": [4.25, 10.2, 7.05], "O58": [8.82, 10.91, 9.17], "O59": [4.41, 8.71, 4.84], "O60": [7.68, 6.39, 6.2], "O61": [1.29, 9.88, 2.48], "O62": [11.31, 11.01, 8.44], "O63": [7.36, 8.97, 9.81], "O64": [6.49, 8.84, 6.5], "O65": [10.79, 8.93, 5.56], "O66": [0.68, 2.49, 9.22], "O67": [7.64, 2.49, 0.63], "O68": [10.43, 9.51, 2.14], "O69": [8.31, 6.04, 2.57], "O70": [6.32, 7.25, 3.83], "Si71": [7.95, 4.17, 11.35], "Si72": [6.58, 1.28, 0.72], "Si73": [6.5, 7.27, 6.83], "Si74": [11.42, 4.7, 5.72], "Si75": [4.72, 7.48, 3.86], "Si76": [5.26, 1.36, 10.18], "Si77": [3.51, 6.12, 2.35], "Si78": [9.15, 8.89, 1.35], "Si79": [1.83, 10.48, 3.87], "Si80": [2.94, 2.93, 6.01], "Si81": [4.4, 1.12, 4.25], "Si82": [6.09, 8.05, 9.62], "Si83": [3.78, 10.1, 8.61], "Si84": [0.57, 9.61, 8.66], "Si85": [5.26, 9.67, 5.84], "Si86": [7.92, 10.36, 10.37], "Si87": [3.96, 8.17, 10.79], "Si88": [9.54, 5.86, 1.53], "Si89": [7.63, 4.78, 6.4], "Si90": [11.87, 8.76, 2.27], "Si91": [5.44, 5.73, 11.47], "Si92": [0.53, 9.64, 5.71], "Si93": [7.81, 7.39, 3.3], "Si94": [6.11, 3.98, 9.0], "Si95": [10.92, 4.71, 10.96], "Si96": [0.54, 5.82, 3.02], "Si97": [10.08, 0.9, 9.03], "Si98": [10.47, 7.53, 4.8], "Si99": [3.39, 5.48, 9.53], "Si100": [2.67, 10.72, 10.69], "Si101": [0.36, 1.9, 10.71], "Si102": [11.21, 7.77, 11.09], "Si103": [0.3, 2.05, 4.48], "Si104": [6.72, 1.08, 3.67], "Si105": [1.36, 3.61, 8.29], "Si106": [9.04, 2.97, 4.35], "Si107": [9.17, 3.78, 8.72], "Si108": [1.47, 6.44, 0.34], "Si109": [4.63, 5.24, 6.79], "B110": [-0.7, 3.27, 1.98]}}, "gap_in_hse06_ev": 5.61, "gap_in_r2scan_ev": 4.63, "levels": [{"charges": "0/−1", "above_valence_edge_in_hse06_ev": 1.74, "below_conduction_edge_in_hse06_ev": 3.86, "above_valence_edge_in_r2scan_ev": 1.1, "notes_on_hse06": ["Here a carrier lies mainly on the film's atoms beyond the defect's first neighbours at charge 0, in a trap that the film has anyway or that the defect made."]}], "states_in_hse06": [{"charge": "0", "unpaired_electrons": 1, "carriers": "some trapped elsewhere in the film", "lowest_of_the_charges_tried_at_fermi_levels": "below 1.74 eV", "formation_energy_in_r2scan_ev": 1.85, "bonds_of_the_added_B": "O at 1.37, N at 1.45, N at 1.50 Å", "atoms_with_most_spin": [{"atom": "N5", "spin": 0.85, "from_the_added_atom_angstrom": 5.3, "bonds": "Si at 1.70, Si at 1.73 Å"}], "unpaired_electrons_tried_in_either_method": [1], "starts": {"HSE06": 3, "r²SCAN": 12}, "largest_force_ev_per_angstrom": 0.013, "relaxed_positions_of_atoms_that_moved_over_0.15_angstrom": {"N1": [5.42, 7.55, 11.1], "N5": [9.61, 7.92, 11.28], "N6": [11.19, 4.65, 2.41], "N8": [4.44, 8.68, 9.16], "N9": [9.28, 4.49, 0.6], "N11": [6.14, 4.53, 7.45], "N12": [11.51, 7.35, 3.36], "N16": [0.07, 3.05, 0.37], "N17": [7.69, 4.0, 9.79], "N19": [6.75, 0.88, 10.67], "O22": [7.91, 3.92, 5.31], "O23": [8.95, 4.57, 7.53], "O24": [6.84, 5.33, 0.46], "O26": [8.53, 10.06, 0.37], "O28": [1.87, 9.17, 4.68], "O30": [8.98, 3.28, 2.99], "O31": [3.18, 11.33, 3.53], "O35": [6.61, 7.16, 8.49], "O40": [0.44, 2.27, 2.72], "O41": [11.52, 8.59, 9.48], "O43": [5.4, 2.59, 9.09], "O44": [1.02, 9.27, 7.04], "O46": [10.42, 4.38, 9.67], "O49": [4.83, 1.7, 0.38], "O52": [7.86, 8.16, 2.01], "O58": [8.93, 10.85, 9.29], "O61": [1.13, 9.84, 2.37], "O63": [7.07, 9.31, 9.78], "O67": [7.2, 2.8, 0.91], "O68": [10.28, 9.29, 2.05], "O69": [8.61, 5.81, 2.91], "O70": [6.39, 7.11, 3.81], "Si71": [7.86, 4.29, 11.47], "Si72": [6.42, 1.4, 0.8], "Si78": [9.04, 8.78, 1.14], "Si79": [1.8, 10.48, 3.7], "Si84": [0.65, 9.69, 8.53], "Si86": [7.85, 10.55, 10.42], "Si88": [9.48, 4.63, 2.27], "Si89": [7.65, 4.82, 6.62], "Si90": [11.77, 8.66, 2.19], "Si91": [5.46, 5.9, 11.48], "Si92": [0.58, 9.65, 5.56], "Si93": [7.9, 7.2, 3.3], "Si95": [10.91, 4.69, 11.18], "Si102": [11.25, 7.78, 10.87], "Si106": [8.93, 2.93, 4.56], "Si107": [9.15, 3.78, 8.9], "B110": [0.08, 3.23, 1.81]}}, {"charge": "−1", "unpaired_electrons": 0, "lowest_of_the_charges_tried_at_fermi_levels": "above 1.74 eV", "formation_energy_in_r2scan_ev": 2.95, "correction_included_in_hse06_ev": 0.33, "bonds_of_the_added_B": "O at 1.37, N at 1.45, N at 1.50 Å", "unpaired_electrons_tried_in_either_method": [0], "starts": {"HSE06": 1, "r²SCAN": 8}, "largest_force_ev_per_angstrom": 0.028, "relaxed_positions_of_atoms_that_moved_over_0.15_angstrom": {"N1": [5.42, 7.59, 11.1], "N4": [2.16, 10.15, 9.13], "N5": [9.59, 7.92, 11.26], "N6": [11.2, 4.65, 2.42], "N7": [4.08, 0.42, 9.57], "N8": [4.41, 8.65, 9.13], "N9": [9.29, 4.45, 0.61], "N10": [4.97, 5.01, 10.11], "N11": [6.16, 4.53, 7.46], "N12": [11.51, 7.36, 3.37], "N16": [0.09, 3.06, 0.38], "N17": [7.69, 4.0, 9.8], "N19": [6.8, 0.99, 10.65], "O22": [7.91, 3.95, 5.31], "O23": [8.96, 4.49, 7.53], "O24": [6.86, 5.4, 0.44], "O25": [9.55, 2.22, 8.52], "O26": [8.36, 10.07, 0.51], "O28": [1.86, 9.18, 4.66], "O30": [9.0, 3.26, 2.99], "O31": [3.17, 11.32, 3.53], "O35": [6.63, 7.21, 8.51], "O40": [0.46, 2.28, 2.73], "O41": [11.64, 8.49, 9.46], "O43": [5.36, 2.63, 9.09], "O44": [1.06, 9.29, 7.04], "O45": [1.72, 0.97, 11.15], "O46": [10.41, 4.35, 9.68], "O49": [4.81, 1.7, 0.37], "O52": [7.85, 8.14, 2.02], "O55": [3.8, 1.67, 5.54], "O56": [10.75, 1.15, 10.67], "O58": [8.97, 10.77, 9.4], "O60": [7.76, 6.4, 6.33], "O61": [1.09, 9.85, 2.36], "O63": [6.95, 9.45, 9.77], "O67": [7.13, 2.89, 0.94], "O68": [10.24, 9.28, 2.03], "O69": [8.61, 5.78, 2.94], "O70": [6.4, 7.08, 3.83], "Si71": [7.86, 4.33, 11.48], "Si72": [6.41, 1.46, 0.8], "Si78": [9.03, 8.71, 1.05], "Si79": [1.78, 10.48, 3.68], "Si82": [5.99, 8.21, 9.61], "Si86": [7.83, 10.56, 10.5], "Si88": [9.49, 4.63, 2.27], "Si89": [7.67, 4.82, 6.64], "Si90": [11.72, 8.66, 2.16], "Si91": [5.47, 5.94, 11.49], "Si92": [0.58, 9.65, 5.57], "Si93": [7.91, 7.2, 3.29], "Si94": [6.08, 4.07, 9.13], "Si95": [10.92, 4.7, 11.19], "Si97": [10.14, 0.87, 9.17], "Si102": [11.15, 7.77, 10.88], "Si106": [8.94, 2.94, 4.56], "Si107": [9.15, 3.73, 8.92], "B110": [0.09, 3.24, 1.82]}}], "notes_on_the_results": {"warnings": ["HSE06 often shares a hole between two O in silica, as at five of our six sites of Al there, where spin resonance finds it on one."]}}